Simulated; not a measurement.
{"material": "amorphous CaZrO₃ on GaN", "family": "amorphous insulators on GaN and silicon carbide", "design": {"channel": "GaN", "host": "Ca", "guest": "Zr", "share": 0.5, "nitrogen": 0}, "what": "one cell of amorphous CaZrO₃", "formula": "Ca21Zr21O63", "method": "Quenched from the melt with the learned potential PET-MAD, which also gave the vibrations, and relaxed with its cell in r²SCAN (our DFT code). The gap with vibrations is from one snapshot, so its difference from the gap at rest is noisy. A gap is at Γ. It passes over one filled level for every 20 anions, and up to as many empty ones that are spread over fewer than ten atoms. The optical permittivity is from r²SCAN in VASP.", "check_against_measurements": {"summary": "Barriers for holes were compared with 18 photoemission values from three groups, mostly of simple oxides on GaN. A change of insulator within one group's values was 0.63 eV off, against 1.03 eV for predicting no change, but among the metal oxides alone it was hardly better than predicting no change. Barriers for electrons failed the same check (1.6 eV off, no better than no change), and oxynitrides, the interface's own dipole and the other properties are unchecked.", "properties": {"barrier for holes": {"bar": "missed, with an error in a change of 0.63 eV, where 0.5 was allowed and predicting no change gives 1.03", "least_change_taken_as_resolved": "0.65 eV"}}, "failed": {"barrier for electrons": "an error in a change of 1.63 eV, against a bar of 0.50 and 1.60 for predicting no change"}}, "known_limit": "Against 12 measured cases on GaN and SiC, ten of this method's conduction edges were within about 0.8 eV, as often high as low. MgO's was about 3 eV too low, and that of an oxide of Al and Ti 1.5 eV too high. So a change in the barrier for electrons between insulators was no better than predicting none.", "caveats": ["By our own rule, a cell is partly crystallised if its cations' strongest Bragg peak is over half a perfect crystal's. Glassy ones have 0.15 to 0.4 of it, and some lie between.", "The hybrid's gaps of these glasses can miss those of real films by about 2 eV either way. Silica's is 9.9 eV against a measured 8.9 (Afanas'ev and Stesmans, 2000), and MgO's barriers on GaN are 2.3 eV for holes and 0.1 for electrons, against a measured 1.2 and 2.8 (Supardan and colleagues, 2019)."], "quench_ps": 13.8, "partly_crystallised": false, "density_g_cm3": 4.083, "optical_permittivity_zz": 3.7, "gap_ev": {"r2scan": 4.289, "hse06": 5.302, "dielectric_dependent_pbe0": 6.227, "dielectric_dependent_pbe0_with_vibrations": 5.941}, "cations": {"Ca": {"anions_around": 6.143, "median_bond_angstrom": 2.388}, "Zr": {"anions_around": 5.952, "median_bond_angstrom": 2.104}}, "largest_force_left_ev_angstrom": 0.044, "structure_from_learned_potential": {"lattice_angstrom": [[11.566, 0.0, 0.0], [0.0, 11.566, 0.0], [0.0, 0.0, 11.566]], "sites_fractional": [["Ca", 0.0417, 0.463, 0.4266], ["O", 0.7936, 0.1564, 0.2631], ["Ca", 0.6826, 0.7038, 0.2881], ["Zr", 0.3736, 0.9495, 0.555], ["Ca", 0.0038, 0.9663, 0.5555], ["Zr", 0.0927, 0.5029, 0.7176], ["O", 0.7957, 0.9075, 0.9089], ["Zr", 0.2055, 0.9706, 0.9934], ["Zr", 0.8491, 0.0021, 0.3063], ["O", 0.0122, 0.0311, 0.3586], ["Zr", 0.0517, 0.1585, 0.8228], ["O", 0.7393, 0.4342, 0.8645], ["O", 0.9573, 0.5, 0.091], ["O", 0.3015, 0.9935, 0.7154], ["O", 0.8748, 0.5865, 0.3424], ["O", 0.2543, 0.4697, 0.802], ["O", 0.1953, 0.8704, 0.5444], ["Ca", 0.104, 0.6628, 0.1542], ["O", 0.1041, 0.8605, 0.089], ["O", 0.9643, 0.5464, 0.8355], ["Zr", 0.0687, 0.1985, 0.3209], ["Ca", 0.8067, 0.6027, 0.528], ["O", 0.3675, 0.0113, 0.3965], ["Ca", 0.8358, 0.7775, 0.7587], ["Ca", 0.3192, 0.3345, 0.9289], ["O", 0.4442, 0.1849, 0.9649], ["Zr", 0.8324, 0.4699, 0.2291], ["O", 0.9784, 0.3576, 0.2598], ["O", 0.9776, 0.285, 0.952], ["O", 0.1743, 0.6681, 0.703], ["O", 0.5411, 0.8575, 0.4944], ["O", 0.0091, 0.2637, 0.4703], ["Zr", 0.5669, 0.2493, 0.6108], ["O", 0.7106, 0.3468, 0.1172], ["Ca", 0.5487, 0.4469, 0.4286], ["O", 0.2202, 0.2717, 0.3459], ["Zr", 0.3672, 0.4467, 0.6559], ["Zr", 0.6353, 0.2611, 0.2515], ["Ca", 0.6179, 0.2934, 0.939], ["O", 0.3691, 0.2746, 0.7375], ["O", 0.8611, 0.1421, 0.8108], ["O", 0.495, 0.7203, 0.9568], ["Ca", 0.8644, 0.3453, 0.7422], ["Ca", 0.5258, 0.8197, 0.7896], ["O", 0.5571, 0.4254, 0.6691], ["Ca", 0.8132, 0.2386, 0.4588], ["O", 0.7192, 0.6557, 0.8836], ["O", 0.5191, 0.9852, 0.8772], ["Ca", 0.1708, 0.2545, 0.5857], ["O", 0.9074, 0.7179, 0.0087], ["O", 0.2167, 0.3983, 0.0861], ["O", 0.7217, 0.8871, 0.3445], ["O", 0.1659, 0.5831, 0.3274], ["Zr", 0.5175, 0.0464, 0.0483], ["Zr", 0.7163, 0.9023, 0.5327], ["O", 0.0679, 0.3216, 0.7417], ["O", 0.0297, 0.0266, 0.9478], ["O", 0.5027, 0.4574, 0.9309], ["Zr", 0.5138, 0.6834, 0.5667], ["Zr", 0.7159, 0.0511, 0.8292], ["Zr", 0.1786, 0.8428, 0.7193], ["O", 0.6876, 0.9266, 0.7041], ["O", 0.2247, 0.1271, 0.8956], ["O", 0.2458, 0.8436, 0.8875], ["Zr", 0.4165, 0.7699, 0.0995], ["Ca", 0.6946, 0.78, 0.0262], ["O", 0.0138, 0.8645, 0.7395], ["O", 0.681, 0.1099, 0.9983], ["O", 0.1992, 0.457, 0.5743], ["O", 0.3545, 0.953, 0.0852], ["O", 0.0854, 0.0983, 0.6698], ["Ca", 0.5315, 0.9536, 0.3127], ["O", 0.7336, 0.2904, 0.6147], ["Ca", 0.292, 0.451, 0.2616], ["Ca", 0.3995, 0.1995, 0.3702], ["O", 0.4741, 0.0856, 0.6156], ["Ca", 0.2275, 0.6625, 0.4994], ["O", 0.9585, 0.5053, 0.6006], ["Ca", 0.3095, 0.639, 0.8782], ["O", 0.5992, 0.2178, 0.4284], ["O", 0.5966, 0.1789, 0.7766], ["O", 0.0533, 0.1801, 0.148], ["Zr", 0.4078, 0.1125, 0.792], ["O", 0.5283, 0.1251, 0.21], ["O", 0.735, 0.5892, 0.1301], ["Zr", 0.9481, 0.8839, 0.0094], ["O", 0.8429, 0.7957, 0.5566], ["O", 0.443, 0.5993, 0.7345], ["O", 0.5, 0.6728, 0.2132], ["O", 0.5685, 0.89, 0.1282], ["Zr", 0.5991, 0.5399, 0.8065], ["O", 0.8618, 0.9522, 0.1392], ["O", 0.3918, 0.7934, 0.641], ["Ca", 0.8675, 0.1508, 0.0579], ["O", 0.8162, 0.0365, 0.4902], ["O", 0.4008, 0.5654, 0.5066], ["Ca", 0.5545, 0.5092, 0.1126], ["O", 0.416, 0.3262, 0.5241], ["O", 0.6297, 0.6222, 0.4472], ["O", 0.6494, 0.6759, 0.6765], ["Zr", 0.8479, 0.5542, 0.9567], ["O", 0.7287, 0.3899, 0.347], ["O", 0.4908, 0.3752, 0.253], ["Zr", 0.0557, 0.3479, 0.0893], ["O", 0.2825, 0.6657, 0.0777]]}, "structure_after_r2scan": {"lattice_angstrom": [[11.305, -0.063, -0.036], [-0.063, 11.343, 0.166], [-0.036, 0.166, 11.944]], "sites_fractional": [["Ca", 0.0791, 0.451, 0.4203], ["O", 0.8014, 0.1528, 0.2348], ["Ca", 0.6304, 0.7355, 0.312], ["Zr", 0.3914, 0.9487, 0.5504], ["Ca", 0.0557, 0.0045, 0.4844], ["Zr", 0.0882, 0.52, 0.7024], ["O", 0.7706, 0.9003, 0.9091], ["Zr", 0.195, 0.9367, 0.976], ["Zr", 0.8593, 0.9954, 0.2755], ["O", 0.0347, 0.0289, 0.2967], ["Zr", 0.0313, 0.0967, 0.8102], ["O", 0.7318, 0.4184, 0.8536], ["O", 0.9539, 0.5421, 0.1068], ["O", 0.3236, 0.9665, 0.7163], ["O", 0.9288, 0.5925, 0.3495], ["O", 0.2347, 0.4712, 0.7945], ["O", 0.2076, 0.8826, 0.5359], ["Ca", 0.0835, 0.6819, 0.2033], ["O", 0.0894, 0.8359, 0.0743], ["O", 0.9429, 0.5402, 0.8007], ["Zr", 0.0845, 0.2091, 0.2858], ["Ca", 0.8437, 0.6022, 0.5178], ["O", 0.375, 0.0285, 0.4016], ["Ca", 0.8343, 0.7798, 0.7646], ["Ca", 0.2468, 0.2942, 0.9015], ["O", 0.421, 0.1723, 0.9556], ["Zr", 0.8366, 0.5018, 0.2422], ["O", 0.9861, 0.3656, 0.2619], ["O", 0.9408, 0.3618, 0.9685], ["O", 0.126, 0.6896, 0.6646], ["O", 0.56, 0.8647, 0.5034], ["O", 0.0494, 0.2183, 0.4548], ["Zr", 0.5736, 0.2493, 0.6106], ["O", 0.7196, 0.3746, 0.1176], ["Ca", 0.5499, 0.4715, 0.4165], ["O", 0.2299, 0.3034, 0.299], ["Zr", 0.3721, 0.4474, 0.6628], ["Zr", 0.6457, 0.2731, 0.2453], ["Ca", 0.5948, 0.2911, 0.9417], ["O", 0.3419, 0.2645, 0.7282], ["O", 0.8535, 0.1421, 0.8305], ["O", 0.4774, 0.7126, 0.9917], ["Ca", 0.8663, 0.337, 0.7418], ["Ca", 0.4394, 0.805, 0.816], ["O", 0.5528, 0.4129, 0.6946], ["Ca", 0.8321, 0.2373, 0.4485], ["O", 0.6885, 0.6029, 0.9582], ["O", 0.5197, 0.9747, 0.8784], ["Ca", 0.1688, 0.2431, 0.6102], ["O", 0.8936, 0.7086, 0.9494], ["O", 0.2158, 0.428, 0.0458], ["O", 0.7282, 0.8991, 0.3492], ["O", 0.1906, 0.5942, 0.3412], ["Zr", 0.5072, 0.0442, 0.0511], ["Zr", 0.749, 0.9136, 0.5276], ["O", 0.0655, 0.2667, 0.7653], ["O", 0.0155, 0.0377, 0.977], ["O", 0.484, 0.4578, 0.9441], ["Zr", 0.5364, 0.6877, 0.5934], ["Zr", 0.699, 0.0435, 0.8314], ["Zr", 0.1668, 0.8637, 0.7089], ["O", 0.7232, 0.9593, 0.6863], ["O", 0.2139, 0.086, 0.8724], ["O", 0.2473, 0.8127, 0.8677], ["Zr", 0.4021, 0.7659, 0.1262], ["Ca", 0.6881, 0.7764, 0.0446], ["O", 0.0241, 0.8922, 0.8177], ["O", 0.6701, 0.1111, 0.9992], ["O", 0.2073, 0.4516, 0.5779], ["O", 0.3402, 0.941, 0.0706], ["O", 0.094, 0.0417, 0.662], ["Ca", 0.5549, 0.0051, 0.3274], ["O", 0.7443, 0.2744, 0.6029], ["Ca", 0.3114, 0.4961, 0.2288], ["Ca", 0.4005, 0.2258, 0.3617], ["O", 0.4784, 0.0894, 0.6179], ["Ca", 0.2487, 0.6758, 0.5036], ["O", 0.9681, 0.4617, 0.5866], ["Ca", 0.3098, 0.5791, 0.9366], ["O", 0.6127, 0.1914, 0.4048], ["O", 0.5846, 0.183, 0.78], ["O", 0.0616, 0.2143, 0.1169], ["Zr", 0.4077, 0.1063, 0.7897], ["O", 0.5244, 0.144, 0.189], ["O", 0.7223, 0.6256, 0.1923], ["Zr", 0.9354, 0.872, 0.9931], ["O", 0.8586, 0.7911, 0.5703], ["O", 0.4358, 0.5986, 0.7518], ["O", 0.4687, 0.6466, 0.2387], ["O", 0.5514, 0.8884, 0.158], ["Zr", 0.593, 0.5347, 0.8266], ["O", 0.8463, 0.8968, 0.1374], ["O", 0.3898, 0.7808, 0.624], ["Ca", 0.8691, 0.1792, 0.0349], ["O", 0.8598, 0.0354, 0.4602], ["O", 0.4212, 0.5692, 0.529], ["Ca", 0.5725, 0.5226, 0.107], ["O", 0.4403, 0.3324, 0.52], ["O", 0.6516, 0.632, 0.474], ["O", 0.6529, 0.6839, 0.7248], ["Zr", 0.8541, 0.529, 0.9467], ["O", 0.7391, 0.3956, 0.3496], ["O", 0.5016, 0.3829, 0.2536], ["Zr", 0.0539, 0.3886, 0.0919], ["O", 0.2623, 0.6623, 0.1106]]}, "run_times": ["r²SCAN and HSE06 on the channel's crystal in our DFT code (4 atoms): 11 s on 16 vCPUs (Intel Xeon).", "melt, quench and vibrations of the glass with PET-MAD, 6 runs (105 atoms): 1,659 to 1,747 s each on 4 vCPUs (AMD EPYC).", "r²SCAN relaxation of the glass in our DFT code, 6 runs (105 atoms): 138 to 1,186 s each on 16 vCPUs (AMD EPYC, Intel Xeon).", "levels of the glass in our DFT code, once with HSE06 and twice with dielectric-dependent PBE0, 6 runs (105 atoms): 215 to 471 s each on 16 vCPUs (AMD EPYC, Intel Xeon).", "melt and quench of the insulator on the channel with PET-MAD, 10 runs (287 atoms): 703 to 1,582 s each on 16 vCPUs (AMD EPYC, Intel Xeon).", "r²SCAN relaxation of the stack in our DFT code, 10 runs (377 atoms): 319 to 1,016 s each on 16 vCPUs (AMD EPYC, Intel Xeon)."]}